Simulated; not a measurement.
{"material": "amorphous SiO₂/largely crystalline HfO₂ with an oxide layer of 75% Al and 25% Sc", "family": "dipole layers between amorphous silica and largely crystalline hafnia", "design": {"dopant": "Sc", "codopant": "Al", "share": 75}, "added_cations_1e14_per_cm2": {"Al": 5.44, "Sc": 1.81}, "method": "Learned potentials made this structure. NEP89 quenched the two films, and PET-MAD relaxed them, and then, with every mass set to 25 u, melted the middle of the stack at 5000 K, held it at 3200 K for 4.5 ps, cooled it to 1400 K in 9 ps and then to 100 K, and relaxed it. r²SCAN at 500 eV (PAW, Γ point, dipole correction) then relaxed it for up to 12 steps, towards 0.12 eV/Å. Atoms tagged 0 stayed where the potentials put them, and those tagged 2 moved as one body. The undoped stacks' and crystalline oxides' values were calculated beforehand in the DFT code, with the same PAW files. A threshold shift is the vacuum step of a blank, which is the same stack with a layer of HfO₂, less this stack's.", "check_against_measurements": "This method missed its check: for six elements, differences between mean shifts were 0.32 V off, where 0.25 was allowed and predicting no change gives 0.44. That supports a large change's direction, and not its size. The other quantities are unchecked. Measured with Al alone, in other stacks: +40 mV for each 10¹⁴/cm² (Suarez-Segovia et al., IEEE Electron Device Letters), and +0.12 V for 0.56 nm of its oxide (Zheng et al., IEEE Transactions on Electron Devices, 2022). Measured with Sc alone, in other stacks: −0.05 V for a whole film of its oxide, with fixed charge taken out (Adachi et al., ECS Transactions 11(4), 157, 2007).", "limits": "There is no silicon channel, gate metal or fixed charge, and the layer was put at the interface by hand. The potentials have no explicit long-range electrostatics. PET-MAD's energies favour large dipoles more than r²SCAN's do, so it probably exaggerates differences between layers. The slab's free faces can set its gap. The melt's height is fixed by an assumed volume for each oxide, which the added thickness mostly repeats.", "note": "This is one small glass. Its step scatters from glass to glass by 0.6 to 1.2 V, depending on the layer, so only the mean of many is a prediction. A state's shares are as the DFT code divides it among the atoms, and another division would give other shares.", "zero_of_the_shifts": "The blank only adds HfO₂ to HfO₂, which should shift nothing, yet its vacuum step lies 0.26 ± 0.05 V from that of the stack with no layer, for an unknown cause. So the zero of these shifts is unsure by about that much, and those from the blank were mostly more negative than the measured ones.", "threshold_shift_of_all_cells_V": {"mean": 0.098, "standard_error": 0.076, "cells": 128, "mean_from_the_stack_with_no_layer": 0.363}, "r2SCAN": {"vacuum_step_hafnia_less_silica_eV": -1.304, "slab_gap_eV": 4.181, "highest_filled_state_shares": {"O": 0.95, "Si": 0.01, "Hf": 0.01, "Al": 0.03, "Sc": 0.0}, "lowest_empty_state_shares": {"O": 0.16, "Si": 0.01, "Hf": 0.0, "Al": 0.01, "Sc": 0.82}, "threshold_shift_V": -0.124, "largest_force_left_eV_per_angstrom": 0.093, "dopants": {"Al": {"effective_coordination_number": 4.63, "oxygen_bond_angstrom": 1.827, "share_of_its_oxygens_on_Si": 0.4, "share_of_its_oxygens_on_Hf": 0.5}, "Sc": {"effective_coordination_number": 4.57, "oxygen_bond_angstrom": 2.035, "share_of_its_oxygens_on_Si": 0.4, "share_of_its_oxygens_on_Hf": 0.6}}, "Si_O_Si_bridges": 41, "oxygens_on_one_Si": 14, "O_O_bonds": 0}, "structure_from_the_learned_potentials": {"cell_angstrom": [10.5, 10.5, 29.0], "elements": "O Si Si Si O O O Si O O O Si Si O Si O Si Si Si O Si O O Si O O O Si Si O O O O O Si O O Si O O Si O O O O Si O O Si O O O O Si O Si O O O Si Si O O Si O O O O O O O O O O O O O O O Hf O O O Hf O O O Hf O O Hf O Hf O O O O Hf O O O Hf O O Hf O O Hf Hf Hf O O O Hf O Hf O O O O O Hf Hf Hf Hf O O O Hf Hf O O Hf O O O Hf Hf Hf O Hf O O O Al Al Al O O O O Sc Al O O O O Al O Sc O Al O O", "tags": "00111100000110111001000110100110001110100111110011010100111110001101111012212111111212121221211121122221122121122121221212122111122212221121222111111111111111111111", "positions_angstrom": [[3.377, 3.662, 6.136], [4.443, 4.417, 7.12], [6.861, 6.174, 9.312], [3.322, 3.818, 12.727], [4.017, 10.36, 13.941], [4.605, 8.729, 10.672], [4.053, 10.207, 8.585], [3.452, 9.07, 7.582], [10.32, 10.194, 5.95], [0.429, 7.787, 7.233], [9.6, 4.135, 7.448], [8.207, 0.344, 13.423], [4.75, 10.228, 10.083], [0.727, 4.237, 5.492], [6.027, 4.616, 14.067], [3.926, 0.594, 11.214], [4.312, 7.338, 11.43], [1.226, 7.245, 8.581], [0.24, 4.218, 8.566], [5.652, 7.096, 12.327], [5.361, 7.169, 7.064], [0.87, 9.965, 8.405], [9.397, 2.346, 5.459], [9.556, 6.798, 13.984], [0.391, 1.368, 10.399], [4.699, 8.564, 6.678], [8.358, 2.166, 10.525], [9.644, 3.925, 5.861], [10.428, 0.563, 9.08], [2.319, 7.057, 17.568], [8.961, 10.36, 9.451], [4.219, 6.012, 6.997], [7.773, 5.666, 8.092], [6.551, 6.678, 6.072], [3.258, 0.677, 12.692], [7.631, 6.699, 10.631], [10.248, 3.869, 10.04], [0.819, 9.331, 6.904], [6.401, 5.766, 15.113], [2.749, 7.837, 8.42], [1.814, 3.294, 6.339], [9.13, 9.634, 13.962], [1.887, 10.214, 12.874], [2.063, 4.788, 12.92], [4.486, 4.581, 13.573], [8.561, 8.994, 15.352], [6.019, 4.172, 6.727], [0.948, 5.666, 8.678], [7.858, 0.61, 10.381], [6.295, 0.302, 9.991], [9.992, 1.498, 7.826], [2.955, 7.434, 12.341], [1.41, 1.772, 5.929], [4.489, 4.641, 10.064], [2.364, 9.515, 6.454], [7.235, 5.285, 6.582], [6.974, 4.907, 12.73], [3.927, 3.673, 11.206], [0.815, 7.85, 10.065], [9.901, 2.605, 10.983], [7.147, 6.43, 12.176], [4.112, 3.984, 8.645], [5.928, 7.349, 8.592], [10.37, 1.303, 6.245], [8.302, 7.172, 13.03], [10.175, 2.902, 12.517], [1.483, 3.366, 7.937], [8.144, 0.059, 11.867], [6.709, 0.324, 14.032], [6.085, 4.875, 9.913], [3.967, 6.148, 10.39], [8.346, 4.826, 5.466], [8.541, 3.447, 16.104], [3.389, 5.294, 21.724], [10.387, 0.043, 21.72], [8.532, 1.395, 19.942], [6.887, 7.821, 21.533], [3.46, 4.466, 17.974], [0.454, 7.088, 13.18], [3.129, 7.78, 19.268], [7.385, 6.911, 17.468], [1.693, 1.408, 19.912], [6.615, 9.576, 18.699], [10.388, 3.82, 23.109], [3.676, 9.515, 18.498], [8.636, 2.526, 23.481], [1.654, 6.486, 19.969], [1.638, 1.156, 22.003], [10.298, 5.928, 17.753], [5.137, 7.778, 23.489], [3.389, 3.818, 23.106], [10.374, 0.957, 18.111], [5.14, 1.156, 22.003], [0.84, 3.615, 15.901], [9.551, 5.263, 14.38], [6.567, 4.475, 17.995], [3.386, 2.567, 21.52], [7.127, 1.784, 15.695], [5.224, 1.497, 19.84], [1.642, 4.966, 23.54], [3.388, 0.04, 21.717], [8.638, 6.412, 22.02], [1.637, 2.526, 23.474], [7.053, 1.682, 17.814], [1.659, 4.986, 17.134], [8.638, 10.223, 23.537], [10.389, 5.296, 21.728], [8.46, 0.089, 18.377], [10.387, 9.076, 23.116], [9.968, 3.378, 14.533], [6.999, 8.559, 15.27], [5.138, 2.525, 23.475], [10.38, 2.571, 21.522], [8.431, 4.998, 17.414], [5.138, 4.965, 23.539], [10.447, 7.361, 19.29], [10.379, 7.823, 21.534], [8.635, 7.78, 23.495], [2.59, 5.686, 15.418], [6.887, 2.569, 21.521], [5.134, 6.775, 19.694], [8.637, 1.159, 22.006], [6.782, 2.942, 19.438], [5.14, 6.408, 22.017], [6.889, 3.818, 23.108], [8.804, 3.765, 18.976], [9.0, 8.813, 19.045], [1.289, 8.94, 19.132], [1.864, 0.131, 18.059], [3.388, 9.074, 23.112], [6.89, 5.294, 21.725], [1.639, 10.221, 23.534], [10.387, 2.498, 19.431], [5.137, 10.221, 23.535], [1.635, 7.78, 23.487], [8.64, 4.967, 23.541], [7.094, 7.738, 19.308], [3.284, 2.918, 19.372], [6.888, 9.074, 23.115], [1.319, 3.726, 18.85], [1.638, 6.409, 22.017], [6.889, 0.041, 21.72], [3.386, 7.819, 21.532], [8.622, 6.491, 19.906], [3.356, 7.201, 16.103], [2.122, 6.369, 13.789], [5.51, 9.763, 14.927], [9.453, 7.636, 15.404], [5.041, 4.009, 19.791], [5.559, 0.503, 16.185], [1.876, 10.319, 16.132], [5.106, 0.397, 18.127], [6.1, 7.176, 16.113], [4.684, 8.31, 15.556], [2.291, 7.956, 14.764], [4.776, 6.551, 17.159], [8.566, 10.242, 16.388], [5.004, 5.282, 18.421], [8.71, 1.672, 14.24], [1.228, 8.401, 11.833], [3.031, 2.23, 13.099], [2.422, 9.664, 14.639], [3.361, 1.568, 17.92], [6.226, 3.146, 14.696]]}, "structure_after_r2SCAN": {"cell_angstrom": [10.5, 10.5, 29.0], "elements": "O Si Si Si O O O Si O O O Si Si O Si O Si Si Si O Si O O Si O O O Si Si O O O O O Si O O Si O O Si O O O O Si O O Si O O O O Si O Si O O O Si Si O O Si O O O O O O O O O O O O O O O Hf O O O Hf O O O Hf O O Hf O Hf O O O O Hf O O O Hf O O Hf O O Hf Hf Hf O O O Hf O Hf O O O O O Hf Hf Hf Hf O O O Hf Hf O O Hf O O O Hf Hf Hf O Hf O O O Al Al Al O O O O Sc Al O O O O Al O Sc O Al O O", "tags": "00111100000110111001000110100110001110100111110011010100111110001101111012212111111212121221211121122221122121122121221212122111122212221121222111111111111111111111", "positions_angstrom": [[3.377, 3.662, 6.136], [4.443, 4.417, 7.12], [6.859, 6.173, 9.306], [3.342, 3.656, 12.68], [3.996, 10.141, 13.86], [4.606, 8.644, 10.653], [4.053, 10.207, 8.585], [3.452, 9.07, 7.582], [10.32, 10.194, 5.95], [0.429, 7.787, 7.233], [9.6, 4.135, 7.448], [8.213, 0.097, 13.34], [4.746, 10.149, 10.077], [0.727, 4.237, 5.492], [6.043, 4.367, 13.981], [3.893, 0.488, 11.192], [4.266, 7.261, 11.41], [1.226, 7.245, 8.581], [0.24, 4.218, 8.566], [5.597, 6.972, 12.321], [5.361, 7.169, 7.064], [0.87, 9.965, 8.405], [9.397, 2.346, 5.459], [9.527, 6.54, 13.978], [0.378, 1.348, 10.405], [4.699, 8.564, 6.678], [8.328, 2.093, 10.544], [9.644, 3.925, 5.861], [10.428, 0.563, 9.08], [2.284, 6.755, 17.466], [8.958, 10.34, 9.384], [4.219, 6.012, 6.997], [7.773, 5.666, 8.092], [6.551, 6.678, 6.072], [3.227, 0.524, 12.665], [7.608, 6.679, 10.642], [10.212, 3.834, 10.022], [0.819, 9.331, 6.904], [6.461, 5.488, 15.04], [2.749, 7.837, 8.42], [1.814, 3.294, 6.339], [9.126, 9.369, 13.861], [1.843, 10.072, 12.847], [2.095, 4.647, 12.775], [4.471, 4.367, 13.604], [8.533, 8.746, 15.254], [6.019, 4.172, 6.727], [0.948, 5.666, 8.678], [7.853, 0.537, 10.344], [6.285, 0.226, 9.995], [9.992, 1.498, 7.826], [2.888, 7.349, 12.281], [1.41, 1.772, 5.929], [4.515, 4.582, 10.07], [2.364, 9.515, 6.454], [7.235, 5.285, 6.582], [6.901, 4.731, 12.604], [4.024, 3.554, 11.191], [0.785, 7.844, 10.052], [9.865, 2.568, 10.967], [7.088, 6.286, 12.151], [4.112, 3.984, 8.645], [5.928, 7.349, 8.592], [10.37, 1.303, 6.245], [8.256, 6.925, 13.06], [10.133, 2.839, 12.502], [1.483, 3.366, 7.937], [8.197, -0.113, 11.779], [6.708, 0.037, 13.925], [6.098, 4.86, 9.892], [3.936, 6.065, 10.376], [8.346, 4.826, 5.466], [8.512, 3.133, 16.08], [3.326, 4.924, 21.603], [10.325, -0.327, 21.6], [8.477, 1.043, 19.832], [6.825, 7.451, 21.413], [3.408, 4.153, 17.855], [0.395, 6.835, 13.13], [3.069, 7.465, 19.168], [7.342, 6.616, 17.374], [1.632, 1.067, 19.794], [6.551, 9.24, 18.564], [10.326, 3.45, 22.989], [3.614, 9.188, 18.369], [8.574, 2.156, 23.36], [1.592, 6.15, 19.848], [1.575, 0.787, 21.883], [10.255, 5.608, 17.656], [5.075, 7.409, 23.369], [3.326, 3.448, 22.986], [10.311, 0.622, 18.014], [5.077, 0.786, 21.883], [0.854, 3.302, 15.815], [9.525, 5.024, 14.446], [6.514, 4.161, 17.898], [3.324, 2.197, 21.4], [7.102, 1.498, 15.604], [5.179, 1.142, 19.73], [1.579, 4.596, 23.42], [3.325, -0.33, 21.597], [8.576, 6.042, 21.9], [1.575, 2.156, 23.354], [6.999, 1.366, 17.715], [1.618, 4.694, 17.04], [8.576, 9.853, 23.417], [10.326, 4.926, 21.608], [8.394, -0.239, 18.273], [10.325, 8.706, 22.996], [9.926, 3.12, 14.525], [6.978, 8.29, 15.189], [5.076, 2.155, 23.355], [10.318, 2.201, 21.402], [8.379, 4.704, 17.367], [5.076, 4.595, 23.419], [10.388, 7.044, 19.195], [10.317, 7.453, 21.414], [8.573, 7.41, 23.375], [2.512, 5.445, 15.31], [6.824, 2.199, 21.4], [5.076, 6.425, 19.576], [8.575, 0.789, 21.886], [6.713, 2.611, 19.336], [5.078, 6.038, 21.897], [6.827, 3.448, 22.988], [8.737, 3.432, 18.91], [8.93, 8.494, 18.968], [1.23, 8.616, 19.028], [1.807, -0.181, 17.966], [3.326, 8.704, 22.992], [6.828, 4.924, 21.605], [1.577, 9.851, 23.414], [10.322, 2.167, 19.318], [5.074, 9.851, 23.415], [1.573, 7.41, 23.367], [8.577, 4.597, 23.421], [7.036, 7.419, 19.206], [3.218, 2.594, 19.256], [6.826, 8.704, 22.995], [1.261, 3.395, 18.745], [1.576, 6.039, 21.897], [6.826, -0.329, 21.6], [3.323, 7.449, 21.412], [8.558, 6.139, 19.775], [3.32, 6.93, 16.006], [2.071, 6.175, 13.703], [5.494, 9.482, 14.814], [9.461, 7.425, 15.372], [4.97, 3.669, 19.676], [5.518, 0.229, 16.059], [1.809, 10.1, 16.031], [5.049, 0.068, 18.002], [6.077, 6.89, 16.019], [4.659, 8.032, 15.446], [2.252, 7.743, 14.694], [4.742, 6.238, 17.029], [8.511, 10.006, 16.272], [4.948, 4.959, 18.299], [8.72, 1.4, 14.176], [1.119, 8.272, 11.859], [3.016, 2.078, 13.065], [2.412, 9.447, 14.573], [3.311, 1.252, 17.819], [6.287, 2.873, 14.53]]}, "run_times": ["melt and quench of 2 cells with the learned potential PET-MAD, 64 runs (164 atoms): 2,439 to 7,395 s each on 4 vCPUs (AMD EPYC, Intel Xeon).", "r²SCAN relaxation, 128 runs (164 atoms): 96 to 941 s each on 16 vCPUs (AMD EPYC, Intel Xeon).", "HSE06 single point, 4 runs (164 atoms): 360 to 808 s each on 16 vCPUs (AMD EPYC, Intel Xeon)."]}